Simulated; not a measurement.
{"formula": "Ba3Au2In", "space_group": "P4/mmm", "property": "electric field gradients and quadrupole couplings", "method": {"name": "r²SCAN", "program": "dft", "known_error": "These runs use's own PAW data, which differ from the ground state's."}, "notes": ["The gradients are for atoms at rest. Vzz is the tensor's principal value of largest size. A coupling is the size of eQVzz/h, for the isotope's tabulated quadrupole moment Q (Stone, IAEA, INDC(NDS)-0833, 2021). A site's number counts its element's sites in the structure's order.", "Spin–orbit coupling is left out, which can move the gradients at and beside Au and In. In our tests it moved some heavy elements' by next to nothing, and Bi's in Bi₂Se₃ by over half."], "caution": "Some of these results are doubtful; see the notes after them.", "structure": {"cell": {"a": 4.017, "c": 12.615}, "sites": [["Ba", "1a", 0, 0, 0], ["Ba", "2g", 0, 0, 0.3157], ["Au", "2h", 0.5, 0.5, 0.1567], ["In", "1d", 0.5, 0.5, 0.5]], "relaxed_in": "r²SCAN", "starting_structure": "a calculated one from the Alexandria database"}, "values": {"sites": {"Ba1": {"Vzz_1e21_V_per_m2": 1.4, "asymmetry": 0.0, "isotope": "137Ba", "quadrupole_coupling_size_MHz": 8.0, "highest_NQR_line_MHz": 4.0}, "Ba2": {"Vzz_1e21_V_per_m2": -1.43, "asymmetry": 0.0, "isotope": "137Ba", "quadrupole_coupling_size_MHz": 8.15, "highest_NQR_line_MHz": 4.08}, "Au": {"Vzz_1e21_V_per_m2": -0.68, "asymmetry": 0.0, "Vzz_axis": "along c", "isotope": "197Au", "quadrupole_coupling_size_MHz": 9.04, "highest_NQR_line_MHz": 4.52}, "In": {"Vzz_1e21_V_per_m2": -11.1, "asymmetry": 0.0, "isotope": "115In", "quadrupole_coupling_size_MHz": 208, "highest_NQR_line_MHz": 34.7}}}, "ground_state": {"method": "r²SCAN", "program": "dft", "energy_above_hull_meV_per_atom": 40, "magnetic_order": "none"}, "notes_on_the_results": {"notes": ["At Au, a coarser mesh of k-points changes the gradient by 15%.", "By Löwdin's projections in the DFT code, Au's d orbitals hold 9.73 electrons, and dxy + dx²−y² − (dxz + dyz)/2 − dz² is 0.00, with z along the axis of Vzz. These counts move charge from anions to cations, so they compare only between sites with like neighbours, and to about 0.03 electron. A positive imbalance makes Vzz more positive, but uneven p orbitals, which aren't counted, often outweigh it.", "The gradient at Au is less sure than the known error says. Those of linear gold(I) were 11 to 38% too small, and those of square-planar gold(III) up to 1.9 mm/s off, most of all where the measured one is near zero.", "At Ba1, Ba2 and In, a coarser mesh of k-points may change the gradient by up to a quarter, or by 0.04 × 10²¹ V/m² where it is small."]}, "run_times": {"this_property": ["r²SCAN single point with electric field gradients (6 atoms, 1,936 k-points): 40 s on 4 vCPUs (Intel Xeon).", "r²SCAN single point with electric field gradients on a coarser k-mesh as a check (6 atoms, 968 k-points): 45 s on 4 vCPUs (Intel Xeon).", "r²SCAN single point (6 atoms, 486 k-points): 19 s on 4 vCPUs (AMD EPYC).", "Together these used 6.9 vCPU-minutes."]}}